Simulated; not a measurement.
{"material": "amorphous Nb₅₀Zr₅₀ oxide", "nominal_atomic_percent": {"Nb": 15.38, "O": 69.23, "Zr": 15.38}, "how_its_cells_were_made": "The learned potential PET-MAD-S 1.6 cooled 6 melts of about 104 atoms (starting temperature 3700 to 4300 K) at 81 to 94 K/ps, with its pressure corrected to DFT's, to 45% of their starting temperature, and then to 300 K in a few ps. VASP, in r²SCAN+rVV10 without spin, then relaxed each glass's atoms and volume at 0 K. Springs kept the hot anions from pairing. So fast a quench leaves more disorder than a real glass has, and the composition may really crystallise or unmix.", "cell": "Number 1 of 6. One cell's values scatter about the glass's.", "atoms_in_the_cell": {"Nb": 16, "O": 72, "Zr": 16}, "structure": {"method": "A learned potential's quench, last relaxed in r²SCAN+rVV10 by our DFT code.", "cubic_cell_side_angstrom": 11.167, "positions_angstrom": {"Nb": [[2.79, 10.49, 4.92], [1.54, 1.67, 2.54], [6.9, 4.71, 9.71], [3.28, 7.53, 6.3], [7.19, 0.5, 7.62], [5.76, 9.34, 0.74], [0.81, 7.68, 0.62], [9.78, 8.76, 7.2], [8.41, 6.71, 5.0], [8.77, 3.01, 5.16], [4.25, 1.2, 9.27], [10.08, 4.86, 9.54], [1.85, 4.84, 2.44], [1.44, 2.22, 5.92], [10.61, 10.81, 11.09], [6.31, 9.42, 5.56]], "O": [[11.05, 0.1, 9.33], [7.48, 3.06, 10.05], [6.7, 9.82, 7.61], [4.5, 3.41, 5.64], [8.51, 1.87, 6.69], [0.3, 8.69, 8.1], [3.13, 8.48, 4.64], [6.99, 0.1, 5.57], [0.36, 2.94, 1.86], [9.65, 1.33, 0.35], [5.31, 1.05, 3.37], [7.36, 2.19, 1.32], [5.07, 8.32, 6.67], [2.63, 0.53, 10.07], [8.72, 10.33, 10.89], [7.29, 8.26, 1.31], [5.7, 1.6, 7.35], [5.56, 4.49, 8.45], [8.82, 8.24, 8.65], [3.39, 2.53, 8.27], [2.07, 8.52, 1.73], [6.14, 0.33, 9.37], [9.34, 2.35, 3.59], [10.89, 6.69, 10.12], [5.59, 6.32, 3.14], [10.16, 7.13, 6.01], [8.49, 5.17, 8.62], [5.79, 8.68, 4.0], [4.63, 10.59, 5.45], [4.22, 9.66, 10.66], [8.39, 6.9, 3.25], [2.22, 7.14, 10.58], [4.33, 9.67, 2.04], [2.78, 4.82, 0.81], [9.91, 4.34, 0.13], [2.9, 5.47, 8.78], [2.11, 10.84, 3.25], [6.86, 5.87, 5.49], [6.26, 11.11, 0.9], [4.77, 7.35, 0.92], [1.71, 10.06, 6.31], [1.27, 9.59, 10.56], [4.9, 2.06, 10.79], [1.08, 1.1, 7.39], [8.09, 8.53, 5.75], [2.57, 3.16, 3.16], [0.73, 0.23, 1.22], [0.62, 4.95, 4.05], [9.27, 4.86, 5.3], [2.89, 8.29, 8.1], [4.13, 5.92, 5.97], [5.3, 3.78, 2.71], [1.94, 3.99, 6.32], [2.95, 6.08, 3.25], [3.18, 1.21, 1.51], [9.63, 10.56, 6.98], [10.34, 8.79, 0.57], [5.03, 7.08, 9.31], [8.11, 4.61, 2.13], [0.72, 1.54, 4.32], [5.75, 4.99, 0.11], [7.89, 6.28, 10.84], [0.16, 5.3, 8.06], [6.92, 3.12, 4.89], [1.57, 6.73, 6.48], [3.82, 10.67, 8.18], [6.63, 8.95, 10.17], [3.07, 1.27, 5.43], [0.54, 6.18, 1.62], [8.53, 0.89, 8.93], [10.72, 2.96, 6.2], [10.45, 3.07, 9.03]], "Zr": [[10.22, 1.52, 7.9], [6.97, 6.09, 1.62], [5.26, 1.49, 5.24], [5.48, 4.72, 4.45], [3.82, 4.27, 7.42], [0.16, 5.22, 5.89], [9.28, 3.07, 1.59], [7.59, 0.99, 10.83], [2.71, 10.43, 0.82], [3.99, 6.0, 10.63], [1.31, 6.86, 8.7], [1.78, 10.35, 8.55], [5.28, 2.09, 1.72], [5.08, 8.99, 8.77], [8.5, 8.22, 10.69], [4.13, 7.72, 2.85]]}}, "density": {"method": "The volume that VASP's r²SCAN+rVV10 gave after the learned potential's quench.", "known_error": "It was 4% from the measured density (root mean square) in 45 oxide glasses and dense films.", "g_per_cm3": 4.89}, "thermal_conductivity": {"method": "Calculated by the harmonic theory of Allen and Feldman, in r²SCAN+rVV10 without spin, by our plane-wave PAW DFT code. That relaxed the cell's atoms again at its volume, to 0.003 eV/Å, and found its force constants by perturbation theory, at 500 eV and Γ. They were interpolated to 4×4×4 wavevectors, with the long-ranged forces of the Born charges. A mode's diffusivity sums its couplings to the others by the heat flux, and we gave that sum's delta function a Gaussian's standard deviation of 1.1 meV, which is four spacings of the lower half of the modes. The modes have Bose–Einstein statistics, and the structure is frozen at every temperature. Anharmonicity, the long free paths of sound waves, any electrons' heat and a film's interfaces are left out.", "known_error": "It usually reads low, and it failed its check on films. For about 55 bulk oxide glasses at room temperature, it gave a median 0.8 of the measured value, and 0.65 to 1.1 for eight in ten. About a quarter of those were measured as diffusivities, which we multiplied by our own heat capacities. For 19 oxide and nitride films the median was 0.8 too, but that range was 0.5 to 1.6, and it predicted the changes between one laboratory's films no better than assuming none. In–Zn and In–Ga–Zn oxides read 0.45 to 0.75, and no oxide of Hf or Zr could be checked. Other temperatures are nearly unchecked, and the cold values can be much lower still, as Si₃N₄'s was at 100 K.", "at_300_k_w_per_m_k": 0.878, "along_x_y_and_z_at_300_k_w_per_m_k": [0.906, 0.904, 0.824], "by_temperature_w_per_m_k": {"100 K": 0.427, "150 K": 0.599, "200 K": 0.724, "250 K": 0.813, "300 K": 0.878, "400 K": 0.961, "500 K": 1.01, "600 K": 1.04}}, "dielectric_response": {"method": "Perturbation theory in r²SCAN+rVV10 by our DFT code, on a shifted 2×2×2 mesh, with the ions' part from the harmonic modes at Γ. One soft mode can dominate that part in a cell.", "known_error": "These weren't themselves checked against measurements. In 356 oxide cells both constants were a median 2% above those of a method in VASP, whose static constant erred by about 25% against measured oxides. That one was 1.6 to 1.8 times too high for five of nine films with much La or Zr, and only 0.4 to 0.6 of the four highest measured constants, those of Nb₂O₅, SrTa₂O₆, LaLuO₃ and a bismuth borate.", "electronic_dielectric_constant": 4.6, "static_dielectric_constant": 21.8, "mean_born_charges_e": {"Nb": 5.78, "O": -2.52, "Zr": 5.55}}, "run_times": ["r²SCAN+rVV10 relaxation, perturbation theory with a field and Allen–Feldman sums in our DFT code (104 atoms): 640 s on 16 vCPUs (AMD EPYC)."]}